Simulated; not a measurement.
{"formula": "ScHfAg6", "space_group": "Pmm2", "property": "Bader charges", "method": {"name": "r²SCAN, with Bader's analysis of the density", "program": "our DFT code", "known_error": "In our tests on over 100 crystals, our DFT code's and VASP's mean charges of an element differed by 0.01 e in the median, and by about 0.3 e at most, in perchlorates, where our DFT code's match a calculation with all the electrons."}, "notes": ["A Bader charge is not an oxidation state: in a salt it's usually smaller, and in an alloy it also counts how the atoms share the space.", "Our own script averages the atoms' charges, and gives any maximum of the density on a bond between two like atoms of a non-metal or metalloid to those atoms.", "Electrons between the atoms, as in an electride, count as an atom's unless the density has a maximum there.", "The values leave out spin–orbit coupling."], "structure": {"cell": {"a": 4.844, "b": 5.94, "c": 5.006}, "sites": [["Sc", "1a", 0, 0, 0], ["Hf", "1d", 0.5, 0.5, 0.3063], ["Ag", "1b", 0, 0.5, 0.9871], ["Ag", "1c", 0.5, 0, 0.3212], ["Ag", "2g", 0, 0.2547, 0.4908], ["Ag", "2h", 0.5, 0.2486, 0.8132]], "relaxed_in": "r²SCAN", "starting_structure": "a calculated one from the Open Quantum Materials Database"}, "values": {"mean_charges_e": {"Sc": 1.62, "Hf": 1.66, "Ag": -0.55}, "mean_basin_volumes_Å3": {"Sc": 11.3, "Hf": 14.6, "Ag": 19.7}}, "ground_state": {"method": "r²SCAN", "program": "our DFT code", "energy_above_hull_meV_per_atom": 49, "magnetic_order": "none"}, "run_times": {"this_property": ["Our DFT code, r²SCAN single point with Bader charges (8 atoms, 588 k-points): 59 s on 4 vCPUs (AMD EPYC)."]}}